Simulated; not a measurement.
{"formula": "SrAg4Sn2", "space_group": "P4_2/mnm", "property": "electric field gradients and quadrupole couplings", "method": {"name": "r²SCAN", "program": "dft", "known_error": "In our tests on 74 crystals, 83 quadrupole couplings of various elements lay typically 10% from the measured ones, and within 25% four times in five, though small ones can be far off."}, "notes": ["The gradients are for atoms at rest. Vzz is the tensor's principal value of largest size. A coupling is the size of eQVzz/h, for the isotope's tabulated quadrupole moment Q (Stone, IAEA, INDC(NDS)-0833, 2021).", "Spin–orbit coupling is left out, which can move the gradients at and beside Sn. In our tests it moved some heavy elements' by next to nothing, and Bi's in Bi₂Se₃ by over half."], "caution": "Some of these results are doubtful; see the notes after them.", "structure": {"cell": {"a": 8.389, "c": 4.532}, "sites": [["Sr", "2a", 0, 0, 0], ["Ag", "8i", 0.1482, 0.5921, 0], ["Sn", "4f", 0.2838, 0.2838, 0]], "relaxed_in": "r²SCAN", "starting_structure": "a calculated one from the Alexandria database"}, "values": {"sites": {"Sr": {"Vzz_1e21_V_per_m2": -1.41, "asymmetry": 0.77, "Vzz_axis": "at right angles to c (towards a neighbouring Sn)", "isotope": "87Sr", "quadrupole_coupling_size_MHz": 10.4, "highest_NQR_line_MHz": 1.65}, "Ag": {"Vzz_1e21_V_per_m2": 2.14, "asymmetry": 0.62}, "Sn": {"Vzz_1e21_V_per_m2": -9.21, "asymmetry": 0.75}}}, "ground_state": {"method": "r²SCAN", "program": "dft", "energy_above_hull_meV_per_atom": 71, "magnetic_order": "none"}, "notes_on_the_results": {"notes": ["At Sr, a coarser mesh of k-points changes the gradient by 5%.", "At Ag and Sn, a coarser mesh of k-points may change the gradient by up to a quarter, or by 0.04 × 10²¹ V/m² where it is small."]}, "run_times": {"this_property": ["r²SCAN single point with electric field gradients (14 atoms, 576 k-points): 28 s on 16 vCPUs (Intel Xeon).", "r²SCAN single point with electric field gradients (14 atoms, 300 k-points): 70 s on 4 vCPUs (Intel Xeon).", "Together these used 12 vCPU-minutes."]}}